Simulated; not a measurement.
{"formula": "GaAlO3", "space_group": "R32", "property": "core-level binding energy in X-ray photoemission", "of": {"line": "Ga 2p3/2"}, "method": {"name": "HSE06 without the valence electrons' spin–orbit coupling, with a core electron taken out of one atom in a supercell of 80 atoms, and the valence electrons relaxed (ΔSCF)", "program": "dft", "known_error": "In our tests without moments, this calculation in HSE06 put 15 measured lines of elements past Ti too low by 0.4 to 2.8 eV, so only differences between one element's crystals should be set against measurements."}, "notes": ["The hole leaves the supercell charged. The DFT code adds 0.66 eV for its periodic images, with the electrons' permittivity of 3.4 to 3.5 that it gives in r²SCAN.", "Counted from the valence band's top, an energy tells as much of that top as of the atom's charge, and a spectrum that is counted from the Fermi level would lie higher.", "The energies are the calculation's own, with no measured line to set their scale. In the supercell, the DFT code's search for a lower state of the electrons was off. Satellites, vibrations and surfaces are left out.", "The remaining notes are on the crystal's structure and ground state.", "The gap in r²SCAN is typically 20 to 30% too narrow, by our tests."], "values": {"binding_energy_from_the_valence_band_top_eV": 1111.82, "counted_from": "the valence band's top"}, "structure": {"cell": {"a": 4.876, "c": 13.212}, "sites": [["Ga", "6c", 0, 0, 0.1043], ["Al", "6c", 0, 0, 0.3971], ["O", "9d", 0.3165, 0, 0], ["O", "9e", 0.7055, 0, 0.5]], "relaxed_in": "r²SCAN", "starting_structure": "an ordered model of a disordered alloy, made by putting other elements into a structure from the Materials Project or the Crystallography Open Database and relaxing it with the learned potential PET-OMat"}, "ground_state": {"method": "r²SCAN", "program": "dft", "energy_above_hull_meV_per_atom": 20, "magnetic_order": "none"}, "notes_on_the_results": {"notes": ["The same calculation in plain r²SCAN gives 1118.02 eV. Part of that difference is the core's own, and alike in all of the element's crystals."]}, "run_times": {"this_property": ["HSE06 single point (10 atoms, 72 k-points): 13 s on 16 vCPUs (AMD EPYC).", "r²SCAN DFPT permittivity and Born charges with their ground state (10 atoms, 100 k-points, further k-points of its own for the field's response): 11 s on 4 vCPUs (AMD EPYC).", "pydefect, image-charge correction: 3 s on 4 vCPUs (AMD EPYC).", "HSE06 ΔSCF core-level binding energy from a ground state and a spin-polarised core-hole run (80 atoms, 9 k-points): 19 min on 16 vCPUs (AMD EPYC).", "r²SCAN single point (10 atoms, 72 k-points): 5 s on 4 vCPUs (AMD EPYC).", "r²SCAN ΔSCF core-level binding energy from a ground state and a spin-polarised core-hole run (80 atoms, 9 k-points): 73 s on 16 vCPUs (AMD EPYC).", "Together these used 5.4 vCPU-hours."]}}